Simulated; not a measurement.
{"formula": "HfCuAl", "space_group": "Amm2", "property": "orbital make-up of the electronic states", "method": {"name": "r²SCAN, with Löwdin's projections of the states", "program": "our DFT code", "known_error": "In our tests on 61 crystals, our DFT code and VASP agreed within 0.05 eV on a centre and 1 point on a share nine times in ten, but another choice of orbitals often changes a share by 10 to 60% of itself, and typically moves a centre by 0.1 eV, or by 0.3 for an early metal's d and 0.7 for a metal's p."}, "notes": ["Our DFT code projects the states on free atoms' orbitals, made orthogonal by Löwdin's method, and our own script averages over energy, so counts and shares are approximate.", "A shell's centre is the mean energy of the middle 80% of its filled states, over all its element's atoms, and its marks are the means around their 10% and 90% points. Its count includes its share of the bonds, so a formally empty shell has one too.", "Energies are from the Fermi level, and states are counted down to −12 eV, or −17 for Hf 5d and Al 3p. A shell may have gaps between its marks, so its centre is a mean and needn't be a level. Weight in a distant band can pull a mark far out, and the centre too.", "Densities of states are of both spins, and are converged to about 5%, except beside narrow peaks and in dips. Those at the Fermi level are averaged over about 0.1 eV, so beside a steep edge they take in its tail.", "The rest of the states lies in shells that aren't named, such as most elements' outer s, or in no orbital, as between the atoms. Most metals' empty p shells aren't projected on, so their neighbours' counts and shares take in part of that weight.", "These states are calculated without spin–orbit coupling, which would split Hf 5d.", "The remaining notes are on the crystal's structure and ground state.", "r²SCAN can give a metal moments that are too large, or that the real one lacks, and can choose the wrong order."], "structure": {"cell": {"a": 8.264, "b": 5.201, "c": 8.841}, "sites": [["Hf", "4c", 0.1817, 0, 0], ["Hf", "4c", 0.3068, 0, 0.3308], ["Cu", "2a", 0, 0, 0.495], ["Cu", "2b", 0.5, 0, 0.8289], ["Cu", "4d", 0, 0.2406, 0.2529], ["Al", "4c", 0.2373, 0, 0.6695], ["Al", "4e", 0.5, 0.2426, 0.074]], "relaxed_in": "r²SCAN", "starting_structure": "a calculated one from the Materials Project"}, "values": {"filled_shells": {"Hf 5d": {"electrons_per_atom": 3.2, "centre_eV": -1.94, "lower_mark_eV": -5.3, "upper_mark_eV": -0.3}, "Cu 3d": {"electrons_per_atom": 9.7, "centre_eV": -3.49, "lower_mark_eV": -4.4, "upper_mark_eV": -2.3}, "Al 3p": {"electrons_per_atom": 2.5, "centre_eV": -3.42, "lower_mark_eV": -7.1, "upper_mark_eV": -0.8}}, "states_at_the_fermi_level_per_eV_per_atom": 0.55, "mean_states_per_eV_per_atom_in_ranges_from_the_fermi_level": {"−1.5 to 0 eV": 0.65, "−0.3 to 0 eV": 0.6, "0 to 0.3 eV": 0.52, "0 to 1.5 eV": 0.46}, "shares_at_the_fermi_level_percent": {"Hf 5d": 64, "Al 3p": 14, "Cu 3d": 9, "the rest": 14}, "states_at_the_fermi_level_per_eV_per_atom_of_its_element": {"Hf 5d": 1.05, "Cu 3d": 0.15, "Al 3p": 0.22}}, "ground_state": {"method": "r²SCAN", "program": "our DFT code", "energy_above_hull_meV_per_atom": 58, "magnetic_order": "ferromagnetic"}, "notes_on_the_results": {"notes": ["Within 1.5 eV of the Fermi level the density of states, per eV and atom and averaged over about 0.1 eV, is highest (0.80) at −0.40 eV. Within 1.5 eV of the Fermi level it is lowest (0.31) at the upper end of that range.", "The remaining notes are on the crystal's structure and ground state.", "The crystal lies 58 meV per atom above another structure of this formula, one from Alexandria in space group P-62m."]}, "run_times": {"this_property": ["Our DFT code, r²SCAN single point with density of states (12 atoms, 320 k-points, 1,800-point k-mesh for the density of states, spin-polarised): 5.6 min on 16 vCPUs (Intel Xeon)."]}}